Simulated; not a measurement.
{"formula": "La2Pt4AuGe3", "space_group": "P-4m2", "property": "electric field gradients and quadrupole couplings", "method": {"name": "r²SCAN", "program": "dft", "known_error": "These runs use's own PAW data, which differ from the ground state's."}, "notes": ["The gradients are for atoms at rest. Vzz is the tensor's principal value of largest size. A coupling is the size of eQVzz/h, for the isotope's tabulated quadrupole moment Q (Stone, IAEA, INDC(NDS)-0833, 2021). A site's number counts its element's sites in the structure's order.", "Spin–orbit coupling is left out, which can move the gradients at and beside Pt and Au. In our tests it moved some heavy elements' by next to nothing, and Bi's in Bi₂Se₃ by over half."], "caution": "Some of these results are doubtful; see the notes after them.", "structure": {"cell": {"a": 4.387, "c": 10.368}, "sites": [["La", "2g", 0, 0.5, 0.2554], ["Pt", "1a", 0, 0, 0], ["Pt", "1b", 0.5, 0.5, 0], ["Pt", "2g", 0, 0.5, 0.6446], ["Au", "1c", 0.5, 0.5, 0.5], ["Ge", "1d", 0, 0, 0.5], ["Ge", "2g", 0, 0.5, 0.8774]], "relaxed_in": "r²SCAN", "starting_structure": "a calculated one from the Alexandria database"}, "values": {"sites": {"La": {"Vzz_1e21_V_per_m2": 2.81, "asymmetry": 0.97, "isotope": "139La", "quadrupole_coupling_size_MHz": 14.0, "highest_NQR_line_MHz": 2.69}, "Pt1": {"Vzz_1e21_V_per_m2": 3.49, "asymmetry": 0.0}, "Pt2": {"Vzz_1e21_V_per_m2": 2.46, "asymmetry": 0.0}, "Pt3": {"Vzz_1e21_V_per_m2": 12.8, "asymmetry": 0.01}, "Au": {"Vzz_1e21_V_per_m2": 11.3, "asymmetry": 0.0, "Vzz_axis": "along c", "isotope": "197Au", "quadrupole_coupling_size_MHz": 149, "highest_NQR_line_MHz": 74.7}, "Ge1": {"Vzz_1e21_V_per_m2": -4.38, "asymmetry": 0.0, "isotope": "73Ge", "quadrupole_coupling_size_MHz": 20.8, "highest_NQR_line_MHz": 3.46}, "Ge2": {"Vzz_1e21_V_per_m2": -3.45, "asymmetry": 0.21, "isotope": "73Ge", "quadrupole_coupling_size_MHz": 16.4, "highest_NQR_line_MHz": 2.72}}}, "ground_state": {"method": "r²SCAN", "program": "dft", "energy_above_hull_meV_per_atom": 60, "magnetic_order": "none"}, "notes_on_the_results": {"notes": ["By Löwdin's projections in the DFT code, Au's d orbitals hold 9.64 electrons, and dxy + dx²−y² − (dxz + dyz)/2 − dz² is +0.01, with z along the axis of Vzz. These counts move charge from anions to cations, so they compare only between sites with like neighbours, and to about 0.03 electron. A positive imbalance makes Vzz more positive, but uneven p orbitals, which aren't counted, often outweigh it.", "The gradient at Pt1, Pt2 and Pt3 is what is left of large parts that cancel.", "The gradient at Au is less sure than the known error says. Those of linear gold(I) were 11 to 38% too small, and those of square-planar gold(III) up to 1.9 mm/s off, most of all where the measured one is near zero.", "At La, Pt1, Pt2, Pt3, Ge1 and Ge2, a coarser mesh of k-points may change the gradient by up to a quarter, or by 0.04 × 10²¹ V/m² where it is small.", "We haven't compared a gradient at Pt1, Pt2 and Pt3 with measurement, so the known error doesn't cover it.", "Where the asymmetry is near 1, Vzz's sign and axis say little."]}, "run_times": {"this_property": ["r²SCAN single point with electric field gradients (10 atoms, 1,960 k-points): 1.7 min on 4 vCPUs (Intel Xeon).", "r²SCAN single point with electric field gradients on a coarser k-mesh as a check (10 atoms, 968 k-points): 53 s on 4 vCPUs (Intel Xeon).", "r²SCAN single point (10 atoms, 432 k-points): 53 s on 4 vCPUs (AMD EPYC).", "Together these used 14 vCPU-minutes."]}}